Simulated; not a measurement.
{"formula": "CsMnBr3", "space_group": "P6_3/mmc", "property": "the elastic constants, and the bulk, shear and Young's moduli, in HSE06+D3", "method": {"name": "small strains in HSE06, starting from the crystal as relaxed in HSE06+D3", "program": "dft", "run_in": "HSE06+D3", "as_run": ["The DFT code strained the relaxed crystal in HSE06+D3. Its stresses aren't corrected for its coarse k-mesh, since r²SCAN may not hold this insulator's state."], "in_general": "The crystal is relaxed in HSE06, with D3 dispersion if its ground state is in HSE06+D3 or has layers, chains or molecules, and strained slightly along each independent direction, in its magnetic order. Each cell's atoms are relaxed on a coarse k-mesh, and r²SCAN's change of stress on a fine one corrects for that, except in magnetic, correlated or nearly gapless insulators. The moduli are Hill's means at 0 K. The DFT code relaxes the crystal and each strained cell's atoms, and gives the stresses. Our own scripts combine them and fit the constants."}, "notes": ["The DFT code strained the relaxed crystal in HSE06+D3. Its stresses aren't corrected for its coarse k-mesh, since r²SCAN may not hold this insulator's state."], "caution": "Some of these results are doubtful; see the notes after them.", "structure": {"cell": {"a": 7.556, "c": 6.392}, "sites": [["Cs", "2c", "1/3", "2/3", 0.25], ["Mn", "2a", 0, 0, 0], ["Br", "6h", 0.8367, 0.6734, 0.25]], "relaxed_in": "HSE06+D3", "starting_structure": "a measured one from the Crystallography Open Database"}, "values": {"bulk_modulus_in_HSE06+D3_in_GPa": 17, "shear_modulus_in_HSE06+D3_in_GPa": 8, "Young's_modulus_in_HSE06+D3_in_GPa": 20}, "notes_on_the_results": {"notes": ["Elastic constants in GPa (atoms relaxed under strains of about 1%, x along a and y in the plane of a and b, averaged over magnetic domains): C₁₁ = 32.7, C₁₂ = 11.2, C₁₃ = 6.1, C₃₃ = 44.1, C₄₄ = 3.3.", "A polycrystal, by Hill's mean: bulk modulus 17.3 GPa, shear modulus 7.5 GPa, Young's modulus 19.7 GPa, Poisson's ratio 0.31. The crystal is so anisotropic that the mean is only a rough guide, since Reuss's and Voigt's bounds put the shear modulus between 5.9 and 9.2 GPa."]}, "run_times": {"this_calculation": ["HSE06+D3 relaxation in a fixed cell for the elastic constants, 7 runs (20 atoms, 6 k-points, spin-polarised): from 3.5 min (3 steps) to 22 min (5 steps) on 16 vCPUs, summing to 64 min."]}}